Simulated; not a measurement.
{"formula": "Ag2Au3Sb", "space_group": "Cmmm", "property": "Mössbauer parameters", "of": {"nucleus": "121Sb"}, "method": {"name": "r²SCAN", "program": "dft", "known_error": "In our tests its isomer shifts missed 16 measured ones by 0.5 mm/s on average, and its quadrupole couplings missed 83 measured ones of various elements, three of them Sb's, by 10% in the median."}, "notes": ["The parameters are for atoms at rest. Velocities are for the γ ray of 37.13 keV. The coupling is eQVzz, for the ground level's tabulated quadrupole moment Q of −543 mb (Stone, IAEA, INDC(NDS)-0833, 2021).", "The isomer shift is against InSb, from the density at the nucleus by a straight line that is fitted to the measured shifts of 16 sites. In our tests that line put InSb itself at +0.47 mm/s, and not at zero. How well it ranks similar crystals hasn't been tested.", "Spin–orbit coupling is left out, which can move the gradients at and beside Au and Sb. In our tests it moved some heavy elements' by next to nothing, and Bi's in Bi₂Se₃ by over half."], "caution": "Some of these results are doubtful; see the notes after them.", "structure": {"cell": {"a": 4.207, "b": 12.994, "c": 4.107}, "sites": [["Ag", "4i", 0, 0.3287, 0], ["Au", "2c", 0.5, 0, 0.5], ["Au", "4j", 0, 0.1721, 0.5], ["Sb", "2a", 0, 0, 0]], "relaxed_in": "r²SCAN", "starting_structure": "a calculated one from the Alexandria database"}, "values": {"sites": {"Sb": {"isomer_shift_mm_per_s": -2.52, "quadrupole_coupling_mm_per_s": 2.59, "Vzz_1e21_V_per_m2": -5.9, "asymmetry": 0.08, "Vzz_axis": "along a"}}}, "ground_state": {"method": "r²SCAN", "program": "dft", "energy_above_hull_meV_per_atom": 87, "magnetic_order": "none"}, "notes_on_the_results": {"notes": ["At Sb, a coarser mesh of k-points changes the quadrupole coupling by 0.18 mm/s.", "By Löwdin's projections, Sb's valence shell holds 1.86 s and 3.65 p electrons, of which the p orbital along the axis of Vzz holds 1.24 electrons, and the two across it 1.20 each on average. These counts move charge from anions to cations, so they compare only between sites with like neighbours, and to about 0.03 electron. In our tests an imbalance of under 0.2 electron followed the gradient poorly. In a few test crystals an s electron was worth about −19 mm/s of shift, and a p electron +1."]}, "run_times": {"this_property": ["r²SCAN single point with electric field gradients (6 atoms, 3,600 k-points): 24 s on 16 vCPUs (Intel Xeon).", "r²SCAN single point with electric field gradients (6 atoms, 1,728 k-points): 21 s on 4 vCPUs (AMD EPYC).", "r²SCAN single point (6 atoms, 768 k-points): 20 s on 4 vCPUs (AMD EPYC).", "Together these used 9.1 vCPU-minutes."]}}